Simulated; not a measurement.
{"formula": "Cu2TeCl6", "space_group": "R-3", "property": "band gap", "method": {"name": "HSE06, without phonons or spin–orbit coupling, but for the values that name the coupling", "program": "dft", "known_error": "In our tests on 80 compounds of Cu or Ag, HSE06 missed the measured gap by 0.35 eV on average, and was usually too narrow."}, "notes": ["HSE06's band edges were sought on its k-mesh, at points where the ground state's bands lie at or near their edges, and where its own levels pointed to a narrower gap. So a place that symmetry doesn't fix is usually taken from those bands, and is only rough.", "The change that spin–orbit coupling makes to the gap is from HSE06 made self-consistent with it.", "Coordinates of k are in the reciprocal axes of the conventional cell.", "The remaining notes are on the crystal's structure and ground state.", "r²SCAN binds monovalent Cu in halides too weakly against divalent Cu and the metal, by 0.3 to 0.5 eV for each Cu atom in our tests against measurement. So it makes the real CuCl, CuBr and CuI unstable, and halides with less Cu too stable."], "structure": {"cell": {"a": 6.414, "c": 17.802}, "sites": [["Cu", "6c", 0, 0, 0.2536], ["Te", "3a", 0, 0, 0], ["Cl", "18f", -0.0128, 0.324, 0.9165]], "relaxed_in": "r²SCAN+rVV10", "starting_structure": "a calculated one, made by putting other elements into a structure from the Materials Project or the Crystallography Open Database and relaxing it with the learned potential PET-OMat"}, "values": {"band_gap_eV": 2.59, "gap_type": "indirect", "valence_top_at": "zone-boundary point k = (0, 0.5, 1)", "conduction_bottom_at": "near k = (0, 0, 0.6)", "least_direct_gap_eV": 2.79, "least_direct_gap_at": "zone-boundary point k = (0, 0.5, 1)", "band_gap_with_spin_orbit_eV": 2.29, "least_direct_gap_with_spin_orbit_eV": 2.46}, "ground_state": {"method": "r²SCAN+rVV10", "program": "dft", "energy_above_hull_meV_per_atom": 63, "band_gap_eV": 1.63, "band_gap_with_spin_orbit_eV": 1.38, "magnetic_order": "none"}, "run_times": {"this_property": ["HSE06 single point with band energies, 2 runs (9 atoms): 8 s (25 k-points, bands at 2 k-points) and 13 s (4×4×4 k-mesh, bands at 4 k-points) on 16 vCPUs (AMD EPYC).", "HSE06+SOC single point with band energies (9 atoms, 25 k-points, bands at 2 k-points): 95 s on 16 vCPUs (Intel Xeon).", "Together these used 31 vCPU-minutes."]}}